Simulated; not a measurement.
{"formula": "La3Mg11", "space_group": "Immm", "property": "orbital make-up of the electronic states", "method": {"name": "r²SCAN, with Löwdin's projections of the states", "program": "our DFT code", "known_error": "In our tests on 61 crystals, our DFT code and VASP agreed within 0.05 eV on a centre and 1 point on a share nine times in ten, but another choice of orbitals often changes a share by 10 to 60% of itself, and typically moves a centre by 0.1 eV, or by 0.3 for an early metal's d and 0.7 for a metal's p."}, "notes": ["Our DFT code projects the states on free atoms' orbitals, made orthogonal by Löwdin's method, and our own script averages over energy, so counts and shares are approximate.", "A shell's centre is the mean energy of the middle 80% of its filled states, over all its element's atoms, and its marks are the means around their 10% and 90% points. Its count includes its share of the bonds, so a formally empty shell has one too.", "Energies are from the Fermi level, and states are counted down to −12 eV, or −17 for La 5d. A shell may have gaps between its marks, so its centre is a mean and needn't be a level. Weight in a distant band can pull a mark far out, and the centre too.", "Densities of states are of both spins, and are converged to about 5%, except beside narrow peaks and in dips. Those at the Fermi level are averaged over about 0.1 eV, so beside a steep edge they take in its tail.", "The d shell of La is wide enough to take in part of the neighbours' states, so its weight in the filled states and at the Fermi level can be too high.", "The f shell of La is empty in the free atom, so its count is mixed in from other states, and its weight in the filled states and at the Fermi level depends much on the projection.", "The remaining notes are on the crystal's structure and ground state.", "r²SCAN can give a metal moments that are too large, or that the real one lacks, and can choose the wrong order."], "caution": "Some of these results are doubtful; see the notes after them.", "values": {"filled_shells": {"La 5d": {"electrons_per_atom": 3.0, "centre_eV": -1.22, "lower_mark_eV": -3.2, "upper_mark_eV": -0.2}, "La 4f": {"electrons_per_atom": 0.1, "centre_eV": -0.75, "lower_mark_eV": -2.1, "upper_mark_eV": -0.1}}, "states_at_the_fermi_level_per_eV_per_atom": 0.62, "mean_states_per_eV_per_atom_in_ranges_from_the_fermi_level": {"−1.5 to 0 eV": 0.64, "−0.3 to 0 eV": 0.72, "0 to 0.3 eV": 0.64, "0 to 1.5 eV": 0.89}, "shares_at_the_fermi_level_percent": {"La 5d": 54, "La 4f": 3, "the rest": 43}, "states_at_the_fermi_level_per_eV_per_atom_of_its_element": {"La 5d": 1.58, "La 4f": 0.09}}, "structure": {"cell": {"a": 5.137, "b": 10.021, "c": 14.877}, "sites": [["La", "2a", 0, 0, 0], ["La", "4i", 0, 0, 0.2899], ["Mg", "2d", 0.5, 0, 0.5], ["Mg", "4h", 0, 0.1715, 0.5], ["Mg", "8l", 0, 0.2886, 0.139], ["Mg", "8l", 0, 0.3563, 0.3408]], "relaxed_in": "r²SCAN", "starting_structure": "a calculated one from the Alexandria database"}, "ground_state": {"method": "r²SCAN", "program": "our DFT code", "energy_above_hull_meV_per_atom": 71, "magnetic_order": "ferromagnetic"}, "notes_on_the_results": {"notes": ["Within 1.5 eV of the Fermi level the density of states, per eV and atom and averaged over about 0.1 eV, is highest (3.30) at the upper end of that range. Within 1.5 eV of the Fermi level it is lowest (0.41) at the lower end of that range.", "The rest of the states lies in shells that aren't named, such as most elements' outer s, or in no orbital, as between the atoms. At the Fermi level it is so large that the named shells are a poor description. Most metals' empty p shells aren't projected on, so their neighbours' counts and shares take in part of that weight."]}, "run_times": {"this_property": ["Our DFT code, r²SCAN single point with density of states (14 atoms, 8×8×8 k-mesh, 15×15×15 k-mesh for the density of states, spin-polarised): 7.3 min on 16 vCPUs (Intel Xeon)."]}}